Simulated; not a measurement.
{"formula": "TiNiGe", "space_group": "F-43m", "property": "large polarons", "method": {"name": "r²SCAN, by Fröhlich's model and Feynman's solution of it, from the band masses, the Born charges and the vibrations at Γ", "program": "dft", "known_error": "In our tests on six simple semiconductors and halides, the electrons' coupling lay within 20% of the value that follows from measurements in five (listed by Devreese, arXiv:cond-mat/0004497) and was half of it in CuCl (whose measured phonon we took from memory), and holes, edges of d or f bands and compounds of Pb, Bi or Po weren't tested."}, "notes": ["Masses are in electron masses, at the polar phonons' energy from each band edge, and α is the Fröhlich coupling. The model leaves out short-range forces, which can trap a carrier whatever its α.", "The remaining notes are on the crystal's structure and ground state.", "In an intermetallic compound, boride, carbide or silicide of a transition metal, the gap in r²SCAN can be too wide as well as too narrow."], "caution": "Some of these results are doubtful; see the notes after them.", "values": {"electron_frohlich_coupling": 0.234, "electron_polaron_binding_meV": 9.5, "electron_polaron_mass_m_e": 1.0, "hole_frohlich_coupling": 0.279, "hole_polaron_binding_meV": 11, "hole_polaron_mass_m_e": 1.2, "mean_longitudinal_polar_phonon_meV": 40}, "structure": {"cell": {"a": 5.619}, "sites": [["Ti", "4a", 0, 0, 0], ["Ni", "4c", 0.25, 0.25, 0.25], ["Ge", "4b", 0.5, 0.5, 0.5]], "relaxed_in": "r²SCAN", "starting_structure": "a calculated one from the Alexandria database"}, "ground_state": {"method": "r²SCAN", "program": "dft", "energy_above_hull_meV_per_atom": 0, "magnetic_order": "none"}, "notes_on_the_results": {"notes": ["ε∞ is 19.82 and ε₀ is 26.3, and 1/ε∞ − 1/ε₀, as a mean over directions, is 0.0124. The longitudinal polar modes that screen most lie at about 41 meV.", "Electrons, at X: the conductivity mass is 0.96, and α uses ⟨√m⟩² = 1.1. Summed over the polar modes, α is 0.23, and with a mean phonon of 40 meV the length √(ħ/2mω) is 9.4 Å. The polaron is bound by 9.5 meV, and its mass is 1.0. With the band's anisotropy, the coupling adds to the polaron's mass, to first order, as α = 0.26 would in a round band. By direction and band, the masses run from about 0.70 to 3.2 or more, so one mass stands for them only roughly.", "Holes, at Γ: the conductivity mass is 1.2, and α uses ⟨√m⟩² = 1.5, over 3 bands. Summed over the polar modes, α is 0.28, and with a mean phonon of 40 meV the length √(ħ/2mω) is 7.9 Å. The polaron is bound by 11.3 meV, and its mass is 1.2. By direction and band, the masses run from about 0.33 to 8.5 or more, so one mass stands for them only roughly.", "Each band within 0.12 eV of an edge is calculated out to 0.4 Å⁻¹ from it, and interpolated smoothly between the calculated directions. The conductivity mass is from the carriers' mean squared speed in those bands, by Boltzmann's weights. Their kT is set to two fifths of the phonons' energy, so that a parabolic band's current would be carried at that energy.", "For the coupling and the range of masses, a band is taken as a parabola in each direction, which understates α and the polaron's mass where it flattens further out. Where it doesn't reach the phonons' energy, the parabola is fitted where it comes nearest to that, and is rough. In the coupling, a split-off band counts by its Boltzmann factor at 300 K, or is left out if it's over 0.04 eV away and flat in some direction. A polaron's mass is the conductivity mass times the factor that Feynman's whole solution gives for the ellipsoid that best fits its band.", "With so narrow a calculated gap, ε∞ and a light band's mass can be far off, and the polarons' values with them."]}, "run_times": {"this_property": ["r²SCAN DFPT Γ-point phonons, permittivity and Born charges with their ground state (3 atoms, 7×7×7 k-mesh, further k-points of its own for the field's response): 19 s on 4 vCPUs (Intel Xeon).", "r²SCAN single point with band energies, 2 runs (3 atoms, 8×8×8 k-mesh): 6 s (bands at 56 k-points) and 7 s (bands at 49 k-points) on 4 vCPUs (Intel Xeon).", "Together these used 2.1 vCPU-minutes."]}}